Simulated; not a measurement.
{"formula": "SrLa2IrO6", "space_group": "P2_1/c", "property": "Mössbauer parameters", "of": {"nucleus": "193Ir"}, "method": {"name": "r²SCAN", "program": "dft", "known_error": "These runs use the DFT code's usual PAW data, as the ground state did."}, "notes": ["The hyperfine field rests on the calculated magnetic order, leaves out its orbital and dipolar parts, which can be as large, and isn't given as a value. It has hardly been tested at this nucleus, and may be several times off.", "Spin–orbit coupling is left out, which can move the gradients at and beside Ir. In our tests it moved some heavy elements' by next to nothing, and Bi's in Bi₂Se₃ by over half.", "The gradients are those of the magnetic state, whose order, uneven filling of the orbitals or slight distortion can give a site a gradient or an asymmetry that the structure's symmetry forbids.", "The gradient at Ir depends on how its open d shell is filled, which spin–orbit coupling, left out here, can change. In our tests on four salts of Fe with nearly degenerate d orbitals, the splittings were mostly 1.6 to 3 times too large.", "The remaining notes are on the crystal's structure and ground state.", "The magnetic orders were compared without spin–orbit coupling, which is strong on Ir, and can change which is lowest.", "r²SCAN can choose the wrong magnetic order, or give one to a crystal that really has none."], "caution": "The crystal's structure or ground state is in some doubt; see the notes after the results.", "values": {"sites": {"Ir": {"isomer_shift_mm_per_s": -1.17, "quadrupole_splitting_mm_per_s": -5.02, "Vzz_1e21_V_per_m2": -32.1, "asymmetry": 0.28, "Vzz_axis": "at 71° to its shortest bond (to O)", "contact_hyperfine_field_T": null}}}, "structure": {"cell": {"a": 5.729, "b": 6.09, "c": 10.166, "beta": 124.54}, "sites": [["La", "4e", 0.2287, 0.0588, 0.7445], ["Sr", "2a", 0, 0, 0], ["Ir", "2d", 0.5, 0, 0.5], ["O", "4e", 0.1578, 0.1684, 0.4495], ["O", "4e", 0.2657, 0.7224, 0.4259], ["O", "4e", 0.4006, 0.0655, 0.2737]], "relaxed_in": "r²SCAN", "starting_structure": "a guess, made by putting other elements into a known structure and scaling its cell"}, "ground_state": {"method": "r²SCAN", "program": "dft", "energy_above_hull_meV_per_atom": 75, "magnetic_order": "antiferromagnetic"}, "notes_on_the_results": {"notes": ["The parameters are for atoms at rest. Velocities are for the γ ray of 73 keV. The splitting has the sign of eQVzz, for the ground level's tabulated quadrupole moment Q of +751 mb (Stone, IAEA, INDC(NDS)-0833, 2021).", "At Ir the calculation gives a contact hyperfine field of size 34.5 T.", "By Löwdin's projections in the DFT code, Ir's d orbitals hold 7.00 electrons, and dxy + dx²−y² − (dxz + dyz)/2 − dz² is −0.55, with z along the axis of Vzz. These counts move charge from anions to cations, so they compare only between sites with like neighbours, and to about 0.03 electron. A positive imbalance makes Vzz more positive, but uneven p orbitals, which aren't counted, often outweigh it.", "The isomer shift is against Ir metal, from the density at the nucleus by a straight line that is fitted to the measured shifts of 7 sites. So few sites make the known error itself unsure, and five of them are complex ions, which we calculated in salts of our own choice.", "The remaining notes are on the crystal's structure and ground state.", "Without a U, the gap in r²SCAN of a compound with moments on an open d shell can be several times too narrow.", "We don't give the band gap with spin–orbit coupling, which is in doubt."]}, "run_times": {"this_property": ["r²SCAN single point with electric field gradients (40 atoms, 72 k-points, spin-polarised): 84 s on 16 vCPUs (Intel Xeon).", "r²SCAN single point (40 atoms, 72 k-points, spin-polarised): 2.3 min on 16 vCPUs (AMD EPYC).", "Together these used 60 vCPU-minutes."]}}